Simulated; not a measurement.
{"formula": "LaMnAl11O19", "space_group": "P6_3mc", "property": "refractive index and optical absorption", "method": {"name": "r²SCAN+U by independent particles, moved to HSE06's gap, without excitons, local fields, phonons or spin–orbit coupling", "program": "dft", "known_error": "We have no test on magnets, and in our tests on 54 other crystals with direct gaps over 1.2 eV, it missed the refractive index measured below the gap by 3% on average."}, "notes": ["In a magnet one shift for all transitions is crude, and those within an ion's own shell, which colour many such crystals, are missing. r²SCAN+U misplaces the f levels of La, so the transitions from or to them are unreliable.", "The onsets share the error of HSE06's gap. In our tests on 44 magnetic insulators of 3d metals, HSE06 missed the measured gap, mostly an edge of absorption, by 0.7 eV on average, and was usually too wide.", "The remaining notes are on the crystal's structure and ground state.", "In our tests on oxides of divalent Mn or Ni, the gap in r²SCAN with a U was mostly too narrow, by up to 1.8 eV.", "r²SCAN+U can choose the wrong magnetic order, or give one to a crystal that really has none."], "values": {"refractive_index_at_long_wavelengths": 1.74, "electronic_permittivity": 3.03, "refractive_index_at_589_nm": 1.75, "refractive_index_at_589_nm_by_polarisation": {"across c": 1.76, "along c": 1.75}, "birefringence_at_long_wavelengths": 0.007, "birefringence_at_589_nm": 0.007, "abbe_number": 76, "onset_of_direct_absorption_at_1_per_μm_eV": 6.9, "onset_above_band_gap_eV": 1.78, "onset_of_direct_absorption_at_10_per_μm_eV": 7.16, "direct_absorption_at_589_nm_per_μm": 0, "efficiency_of_an_ideal_solar_cell_0.5_μm_thick_by_direct_absorption_percent": 0.0}, "structure": {"cell": {"a": 5.602, "c": 22.21}, "sites": [["La", "2b", "1/3", "2/3", -0.0017], ["Mn", "2b", "1/3", "2/3", 0.2719], ["Al", "2a", 0, 0, 0.2499], ["Al", "2a", 0, 0, 0.4835], ["Al", "2b", "1/3", "2/3", 0.4352], ["Al", "2b", "1/3", "2/3", 0.5559], ["Al", "2b", "1/3", "2/3", 0.7219], ["Al", "6c", 0.1668, 0.8332, 0.8548], ["Al", "6c", 0.1683, 0.8317, 0.138], ["O", "2a", 0, 0, 0.1016], ["O", "2a", 0, 0, 0.4012], ["O", "2b", "1/3", "2/3", 0.1816], ["O", "2b", "1/3", "2/3", 0.8036], ["O", "6c", 0.145, 0.855, 0.3047], ["O", "6c", 0.1567, 0.8433, 0.6963], ["O", "6c", 0.1804, 0.8196, 0.4958], ["O", "6c", 0.4935, 0.5065, 0.8984], ["O", "6c", 0.4967, 0.5033, 0.0943]], "relaxed_in": "r²SCAN+U (U = 1.7 eV on Mn)", "starting_structure": "a guess, made by putting other elements into another crystal's structure, and relaxing or resizing it with learned potentials"}, "ground_state": {"method": "r²SCAN+U", "program": "dft", "energy_above_hull_meV_per_atom": 0, "magnetic_order": "antiferromagnetic"}, "notes_on_the_results": {"notes": ["Every transition is moved up by 1.78 eV, which makes the least direct gap 5.13 eV, as in HSE06. That is also its band gap, to within 0.02 eV.", "The transition across r²SCAN+U's least direct gap is forbidden or nearly so: its Kane energy 2|p|²/m is under 0.01 eV. The first transition at that point whose mean Kane energy is 1 eV or more lies 2.82 eV higher.", "Direct absorption that is under 1 per μm, but can still matter in a thick piece, begins at the least direct gap of 5.13 eV.", "Some polarisation reaches 1 per μm at 6.59 eV, and at 6.92 eV all of them do, a spread of 0.32 eV. By axis, it is first reached at 6.69 eV across c and 6.77 eV along c. In between, the strongest absorption falls back to 0.92 per μm, at 6.64 eV.", "Up to 12 eV, the mean ε₂, smoothed by 0.1 eV, has peaks of 0.65 at 7.3 eV and 3.2 at 9.7 eV."]}, "run_times": {"this_property": ["HSE06 single point with band energies (128 atoms, 6 k-points, bands at 2 k-points, spin-polarised): 3.0 min on 32 vCPUs (AMD EPYC).", "r²SCAN+U single point with independent-particle optics (128 atoms, 48 k-points, 712 bands, k·p interpolation between the k-points, spin-polarised): 11 min on 32 vCPUs (AMD EPYC).", "r²SCAN+U single point with independent-particle optics (128 atoms, 48 k-points, 1 k-point for the optics, 243 empty bands, spin-polarised): 10 min on 32 vCPUs (AMD EPYC).", "Together these used 13 vCPU-hours."]}}